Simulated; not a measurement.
{"formula": "CH3NdO7S", "space_group": "P4_1", "property": "effective masses", "method": {"name": "r²SCAN+rVV10 without spin–orbit coupling or phonons, as the bare bands' conductivity masses, averaged over each edge's carriers at 300 K", "program": "Our DFT code and BoltzTraP2 26.3.1"}, "notes": ["A carrier's mass is the harmonic mean over directions.", "The distance to the next band is the least at one k-point, among the states within 0.1 eV of the edge.", "A density-of-states mass gives the effective density of states at 300 K, and can lie under the conductivity mass where a band isn't parabolic.", "Real 4f levels, which are left out, can lie within the gap, and then take the place of a band edge.", "The remaining notes are on the crystal's structure and ground state.", "Nd is calculated as trivalent, with its 4f electrons held in the core, so their moment and levels are left out. Its PAW file is pslibrary's, regenerated with an added f projector that was set by agreement with VASP.", "The gap in r²SCAN+rVV10 is usually too narrow, but the 4f levels that are left out, above all Pr's and Tb's, can really lie inside a wide gap, and make the real one narrower still."], "caution": "Some of these results are doubtful; see the notes after them.", "values": {"electron_mass_mₑ": 6.7, "electron_masses_by_direction_mₑ": {"in the ab plane": 35, "along c": 2.5}, "electron_density_of_states_mass_mₑ": 7.5, "effective_density_of_conduction_states_at_300_K_per_cm3": 5.2e+20, "conduction_bottom_at": "Γ", "distance_to_the_next_conduction_band_eV": 0.01, "hole_mass_mₑ": 4.1, "hole_masses_by_direction_mₑ": {"in the ab plane": 6.0, "along c": 2.5}, "hole_density_of_states_mass_mₑ": 3.6, "effective_density_of_valence_states_at_300_K_per_cm3": 1.7e+20, "valence_top_at": "M", "distance_to_the_next_valence_band_eV": 0.06}, "structure": {"cell": {"a": 6.878, "c": 11.582}, "sites": [["Nd", "4a", 0.1104, 0.3564, 0], ["H", "4a", 0.008, 0.8398, 0.0435], ["H", "4a", 0.1701, 0.5954, 0.226], ["H", "4a", 0.3731, 0.5363, 0.1799], ["C", "4a", 0.0953, 0.8473, 0.9644], ["S", "4a", 0.2541, 0.3851, 0.6895], ["O", "4a", 0.0124, 0.8536, 0.6765], ["O", "4a", 0.1321, 0.3332, 0.7895], ["O", "4a", 0.1337, 0.4644, 0.5964], ["O", "4a", 0.1401, 0.6936, 0.9124], ["O", "4a", 0.2088, 0.6479, 0.3966], ["O", "4a", 0.2393, 0.5627, 0.1554], ["O", "4a", 0.3989, 0.5355, 0.7238]], "relaxed_in": "r²SCAN+rVV10", "starting_structure": "a measured one from the Crystallography Open Database"}, "ground_state": {"method": "r²SCAN+rVV10", "program": "our DFT code", "energy_above_hull_meV_per_atom": 34, "magnetic_order_without_4f_moments": "none"}, "notes_on_the_results": {"notes": ["A check of the slopes at some points suggests that the interpolation makes the electrons about 8% too light."], "on_the_method": {"known_error": "We have no test on bands as narrow as its electrons' and holes', whose masses depend strongly on the functional, and whose real carriers often hop as small polarons."}}, "run_times": {"this_property": ["Our DFT code, r²SCAN+rVV10 single point with band energies, 5 runs (52 atoms, 16 k-points): from 33 s (bands at 21 k-points) to 3.2 min (bands at 320 k-points) on 16 vCPUs (AMD EPYC), summing to 9.4 min.", "BoltzTraP2, band interpolation and Boltzmann transport (52 atoms, 11 bands, 306 irreducible k-points): 4 s on 4 vCPUs (AMD EPYC).", "Together these used 2.5 vCPU-hours."]}}